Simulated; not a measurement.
{"formula": "Ag3PO4", "space_group": "C2/c", "property": "lattice thermal conductivity", "of": {"temperature_K": 300}, "method": {"name": "the phonons' Boltzmann equation with three-phonon, four-phonon and isotope scattering, and wave-like tunnelling between branches, on forces from r²SCAN", "program": "The DFT code, phono3py 4.13 and FourPhonon 1.3, with our own scripts for the force constants", "known_error": "In our tests near 300 K, some in PBEsol, crystals that were too anharmonic for this method or had imaginary modes came out at 0.3 to 4 times the measured value."}, "notes": ["The crystal is taken as perfectly ordered, and any mixing of its elements on one kind of site, as in a solid solution, would usually lower the conductivity, and greatly if their masses differ widely.", "An element's sites are numbered in the order in which the structure lists them.", "Wavevectors q are in the reciprocal axes of the conventional cell.", "The remaining notes are on the crystal's structure and ground state.", "r²SCAN puts Cu's and Ag's filled d levels too high, so such a compound's gap is typically 0.8 to 1.5 eV too narrow, and can close."], "caution": "Some of these results are doubtful; see the notes after them.", "values": {"conductivity_W_per_m_K": null}, "structure": {"cell": {"a": 9.996, "b": 4.942, "c": 9.988, "beta": 116.16}, "sites": [["Ag", "4a", 0, 0, 0], ["Ag", "8f", 0.2369, 0.447, 0.0955], ["P", "4e", 0, 0.5084, 0.25], ["O", "8f", 0.084, 0.3278, 0.389], ["O", "8f", 0.1124, 0.312, 0.7224]], "relaxed_in": "r²SCAN", "starting_structure": "a guess, made by putting other elements into another crystal's structure, and relaxing or resizing it with learned potentials"}, "ground_state": {"method": "r²SCAN", "program": "dft", "energy_above_hull_meV_per_atom": 0, "magnetic_order": "none"}, "notes_on_the_results": {"notes": ["The conductivity isn't settled, since at 300 K the calculated widths of its phonons are on average 8.1% of their frequencies, and we trust this perturbation theory only up to 8%. The fitted force constants give no imaginary phonon.", "The solution itself came to 0.93 W/(m K), as a mean over directions. That and the figures below may be far off, and count as no values. In our tests, crystals that were too anharmonic mostly came out at 0.4 to 0.9 times their measured conductivities, but CuI at 4 times. The force constants were fitted to the forces in 86 randomly displaced supercells, with Born charges found by perturbation theory with r²SCAN.", "By direction, the solution came to 0.77 W/(m K) along a, 0.81 along b and 1.13 along c, and its principal values are 0.77, 0.81 and 1.21. The lowest lies 1° from a.", "The heat capacity is 2.29 MJ/(m³ K). In displacements as large as classical thermal motion's, the cubic forces are 17% of the harmonic ones. The strongest bonds set that figure, which says little of a loosely held atom. Over all the modes, most of which carry little heat, the phonons' widths are on average 8.1% of their frequencies. Four-phonon collisions make 25% of the scattering of those that carry the heat.", "Half of the heat is carried by phonons below 44 cm⁻¹, and nine tenths below 236, in a spectrum that reaches 1023 and whose widest gap runs from 578 to 908. Half is carried by free paths of over 1.7 nm, in modes that hold 3.8% of the heat capacity. Half is carried by phonons that are faster than 1.5 km/s, and half by those that live longer than 1.6 ps. These medians follow whichever modes still carry the heat, so more scattering can raise them.", "By frequency, in steps of 50 cm⁻¹ from zero, the shares of the heat are 53, 16, 11, 5, 6, 3, 0, 0 and 1%, with 5% above 450. By branch, counted from the lowest at each wavevector, the first 6 carry 18, 19, 12, 4, 2 and 1%, and the other 42 together 44%.", "These are the 8 modes with the largest shares of the heat on this mesh of 450 wavevectors, each with its number of equivalent wavevectors, its frequency, speed and lifetime, and their joint share: branch 3 at q = (0, 0, 1/5), ×2, 33 cm⁻¹, 4.2 km/s, 7.5 ps, 3.7%; branch 3 at q = (1/5, 0, −1/5), ×2, 31 cm⁻¹, 3.8 km/s, 4.8 ps, 2.0%; branch 3 at q = (1/5, 0, 0), ×2, 28 cm⁻¹, 3.5 km/s, 5.1 ps, 1.8%; branch 2 at q = (0, 0, 1/5), ×2, 14 cm⁻¹, 1.8 km/s, 17 ps, 1.6%; branch 1 at q = (1/5, 0, 0), ×2, 11 cm⁻¹, 1.8 km/s, 16 ps, 1.5%; branch 2 at q = (1/5, 1/9, 0), ×4, 16 cm⁻¹, 1.5 km/s, 13 ps, 1.4%; branch 2 at q = (0, 1/9, 1/5), ×4, 19 cm⁻¹, 1.8 km/s, 8.5 ps, 1.4%; branch 3 at q = (0, 1/9, 0), ×2, 30 cm⁻¹, 3.6 km/s, 2.8 ps, 1.1%. The modes nearest Γ also stand for the longer waves that the mesh misses, so their shares, and those of the lowest frequencies, depend on the mesh. The four-phonon rates are sampled at random, so the lifetime and share of a mode that is scattered mostly that way can be far off.", "It would be 23% higher without four-phonon scattering, the same with one isotope of each element, and the same by relaxation times. Tunnelling between modes gives 46% of it, or 0.42 W/(m K), which is left out of the shares of the heat above. Our own correction for the longest sound waves, which phono3py's mesh samples poorly, gives 5% of the conductivity. In grains of 100 nm, whose walls scatter every phonon, it is 0.90 W/(m K), or 97% as much. Of the heat in those grains, tunnelling aside, half is carried below 50 cm⁻¹ and nine tenths below 243, and the lowest three branches carry 46%. With the bulk crystal's tunnelling, the conductivity within such a grain is 0.74 W/(m K) along a, 0.79 along b and 1.08 along c. Tunnelling isn't calculated again for the mean values without four-phonon scattering, with one isotope of each element and in grains, but is held at 0.42 W/(m K).", "By the fitted force constants, the lowest optical mode at Γ is 40 cm⁻¹, moving the atoms mostly along a, with 97% of its kinetic energy on Ag (77% on Ag1 and 20% on Ag2); and the lowest mode of the waves that double the cell, at q = (0, 0, 1/2), is 27 cm⁻¹, with 74% of its kinetic energy on Ag (48% on Ag2 and 25% on Ag1) and 18% on O. Under 40 cm⁻¹ the fit can be off by tens of cm⁻¹, and can hide a weak instability.", "At 300 K its phonons are strongly damped. Heat then also shifts their frequencies, which is left out, and can change the value by a third or more.", "A separate calculation of its harmonic spectrum, by frozen waves, found no imaginary mode at its own wavevectors."]}, "run_times": {"this_property": ["Drawing of randomly displaced supercells: 3 s on 4 vCPUs (AMD EPYC).", "r²SCAN single point, 80 runs: from 10 s (64 atoms, 6 k-points) to 36 s (80 atoms, 12 k-points) on 16 vCPUs (AMD EPYC), summing to 28 min.", "r²SCAN single point, 10 runs (48 atoms, 2×2×2 k-mesh): 26 to 32 s each on 4 vCPUs (AMD EPYC), summing to 5.0 min.", "r²SCAN DFPT permittivity and Born charges with their ground state (16 atoms, 120 k-points, further k-points of its own for the field's response): 65 s on 16 vCPUs (AMD EPYC).", "phono3py and FourPhonon, phonon Boltzmann transport with three-phonon scattering and randomly sampled four-phonon processes, after a fit of force constants to given forces (16 atoms, 450 three-phonon q-points): 5.2 min on 16 vCPUs (Intel Xeon).", "Together these used 9.4 vCPU-hours."]}}